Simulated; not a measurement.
{"formula": "MnZnB", "space_group": "Cmcm", "property": "magnetocrystalline anisotropy and orbital moments", "method": {"name": "r²SCAN with spin–orbit coupling, in the projected form, by second variation, summed by tetrahedra", "program": "dft", "known_error": "On 20 ferromagnetic metals in our tests, given their measured structures and orders, it had the measured easy direction for 16 and the anisotropy constant within a factor of two for 10, but another order can reverse its sign. r²SCAN has no unique form for spins that can tilt. On 60 random magnets with small cells, in the DFT code but with smearing, older PAW data and coarser k-meshes, the spin–orbit part in its multicollinear form, which we trust less, differed from the projected form's by a median of 21%, and had the other sign for 6. In the projected form, second variation came within 10% of self-consistent runs for 56 of the 58 of those that had both."}, "notes": ["The anisotropy is for 0 K, and includes the dipolar energy. We haven't tested the orbital moments against measurements.", "The remaining notes are on the crystal's structure and ground state.", "r²SCAN can give a metal moments that are too large, or that the real one lacks, and can choose the wrong order."], "values": {"anisotropy_constant_MJ_per_m3": 0.42, "anisotropy_energy_meV_per_magnetic_atom": 0.083, "easy_axis": "[0.18 1 0]", "hard_axis": "[1 −0.01 0]", "direction_is_clear_of_the_k_point_error": true, "orbital_moments_μB": {"spins along [0.18 1 0]": {"Mn": 0.005}, "spins along c": {"Mn": 0.003}}}, "structure": {"cell": {"a": 3.038, "b": 13.952, "c": 2.994}, "sites": [["Mn", "4c", 0, 0.0818, 0.25], ["Zn", "4c", 0, 0.3022, 0.25], ["B", "4c", 0, 0.4663, 0.25]], "relaxed_in": "r²SCAN", "starting_structure": "a calculated one from the Alexandria database"}, "ground_state": {"method": "r²SCAN", "program": "dft", "energy_above_hull_meV_per_atom": 93, "magnetic_order": "antiferromagnetic"}, "notes_on_the_results": {"notes": ["In the calculated order, spins are parallel out to 2.99 Å, and opposed in all of the Mn–Mn pairs at 3.04 Å and in all at 4.08 Å. The real crystal's pattern can be another.", "Spin–orbit coupling is added to the collinear state by second variation. In r²SCAN the spin moments within atomic spheres are Mn ±2.90 μB.", "The easiest direction is [0.18 1 0]. Spins along c cost 0.083 meV per magnetic atom more, and along [1 −0.01 0], the hardest, 0.218. The barrier between the first two is K = 0.42 MJ/m³, to within about 0.01 from the k-points and how they are summed. The order has less symmetry than the crystal, and this is for the domain whose spins are reversed by the shortest step along [1 −1 0] and kept by that along [110].", "In meV per magnetic atom, the energy along c less that along [0.18 1 0] is made of +0.099 from spin–orbit coupling in second variation with smearing, +0.000 from removing the smearing and −0.016 from the dipolar fields between the atoms (without a sample's shape). Half the change in each element's spin–orbit energy is Mn +0.100, Zn −0.002, B +0.000. That splits what two elements cause together equally between them, and would add up to the first part if second order were exact.", "Orbital moments are means over a site's atoms, projected on orthogonalised (Löwdin) atomic orbitals, in second variation, and positive where parallel to the atom's spin.", "The dipolar part is summed over the spin density of the run without spin–orbit coupling. It leaves out each atom's field on itself, taking an atom to be all the points that lie nearest to it. With touching spheres as the atoms, it would be −0.011 meV per magnetic atom, in place of −0.016.", "In its projected form, r²SCAN sees the spin density only along the direction that is being tested, so a tilt of the spins away from that direction has no exchange field.", "The finest k-mesh has 2,560 points. The directions' energies are summed on it by tetrahedra, which have no smearing but converge more slowly with the k-mesh. The density, the spin and orbital moments and the elements' shares have a Gaussian smearing of 0.1 eV. The PAW data and the cutoff, of 528 eV, are the defaults of the DFT code."]}, "run_times": {"this_property": ["r²SCAN single point (12 atoms, 320 k-points, spin-polarised): 25 s on 4 vCPUs (Intel Xeon).", "NumPy and SciPy, dipolar sum over the spin density: 7 s on 4 vCPUs (Intel Xeon).", "r²SCAN single point with force-theorem magnetic anisotropy, continued from the converged state (12 atoms, 320 k-points, 2,560-point k-mesh for the non-self-consistent bands, spin-polarised): 7.5 min on 4 vCPUs (Intel Xeon).", "Together these used 32 vCPU-minutes."]}}